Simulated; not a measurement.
{"material": "amorphous SiO₂/largely crystalline HfO₂ with an oxide layer of 75% Be and 25% Ge", "family": "dipole layers between amorphous silica and largely crystalline hafnia", "design": {"dopant": "Be", "codopant": "Ge", "share": 25}, "added_cations_1e14_per_cm2": {"Be": 5.44, "Ge": 1.81}, "method": "Learned potentials made this structure. NEP89 quenched the two films, and PET-MAD relaxed them, and then, with every mass set to 25 u, melted the middle of the stack at 5000 K, held it at 3200 K for 4.5 ps, cooled it to 1400 K in 9 ps and then to 100 K, and relaxed it. r²SCAN at 500 eV (PAW, Γ point, dipole correction) then relaxed it for up to 12 steps, towards 0.12 eV/Å. Atoms tagged 0 stayed where the potentials put them, and those tagged 2 moved as one body. The undoped stacks' and crystalline oxides' values were calculated beforehand in the DFT code, with the same PAW files. A threshold shift is the vacuum step of a blank, which is the same stack with a layer of HfO₂, less this stack's.", "check_against_measurements": "This method missed its check: for six elements, differences between mean shifts were 0.32 V off, where 0.25 was allowed and predicting no change gives 0.44. That supports a large change's direction, and not its size. The other quantities are unchecked. No measured shift was compared for Be. No measured shift was compared for Ge.", "limits": "There is no silicon channel, gate metal or fixed charge, and the layer was put at the interface by hand. The potentials have no explicit long-range electrostatics. PET-MAD's energies favour large dipoles more than r²SCAN's do, so it probably exaggerates differences between layers. The slab's free faces can set its gap. The melt's height is fixed by an assumed volume for each oxide, which the added thickness mostly repeats.", "note": "This is one small glass. Its step scatters from glass to glass by 0.6 to 1.2 V, depending on the layer, so only the mean of many is a prediction. A state's shares are as the DFT code divides it among the atoms, and another division would give other shares.", "zero_of_the_shifts": "The blank only adds HfO₂ to HfO₂, which should shift nothing, yet its vacuum step lies 0.26 ± 0.05 V from that of the stack with no layer, for an unknown cause. So the zero of these shifts is unsure by about that much, and those from the blank were mostly more negative than the measured ones.", "threshold_shift_of_all_cells_V": {"mean": 0.095, "standard_error": 0.079, "cells": 124, "mean_from_the_stack_with_no_layer": 0.355}, "r2SCAN": {"vacuum_step_hafnia_less_silica_eV": -2.678, "slab_gap_eV": 3.303, "highest_filled_state_shares": {"Si": 0.04, "O": 0.94, "Hf": 0.0, "Be": 0.02, "Ge": 0.0}, "lowest_empty_state_shares": {"Si": 0.0, "O": 0.45, "Hf": 0.54, "Be": 0.0, "Ge": 0.0}, "threshold_shift_V": 1.138, "largest_force_left_eV_per_angstrom": 0.102, "dopants": {"Be": {"effective_coordination_number": 2.93, "oxygen_bond_angstrom": 1.562, "share_of_its_oxygens_on_Si": 0.43, "share_of_its_oxygens_on_Hf": 0.5}, "Ge": {"effective_coordination_number": 4.26, "oxygen_bond_angstrom": 1.794, "share_of_its_oxygens_on_Si": 0.22, "share_of_its_oxygens_on_Hf": 0.78}}, "Si_O_Si_bridges": 40, "oxygens_on_one_Si": 16, "O_O_bonds": 0}, "structure_from_the_learned_potentials": {"cell_angstrom": [10.5, 10.5, 29.0], "elements": "Si O Si O O O O Si Si Si O Si Si O O O O O Si O O O Si Si O O Si O O Si Si O Si O O O O O Si O O Si O O O O O Si Si O O O O Si Si O O O O O O Si Si O O O O Si O Si O O O Hf Hf O Hf Hf O Hf Hf O O O O O O O O O Hf Hf Hf O O O O O O O Hf Hf Hf Hf O O O O Hf O O O Hf O O Hf O O O O O Hf O O O O O Hf O O O O Hf O Hf Hf Hf Hf O O O O O Hf O Be Be O Ge Be Be O O Ge O O O O O Be O Be", "tags": "111110010000110110011101010101100001001110000101001011000001110010111011222111211211211111222111121211121212111112122212112122121112111112111221111111111111111111", "positions_angstrom": [[7.26, 6.592, 10.441], [0.832, 0.301, 12.525], [1.592, 4.241, 10.976], [0.181, 0.909, 16.694], [7.142, 0.322, 10.108], [4.228, 0.771, 6.426], [3.615, 0.023, 8.78], [10.372, 6.773, 10.567], [8.544, 1.323, 6.542], [1.654, 8.799, 7.046], [7.317, 7.693, 6.523], [6.32, 3.353, 6.578], [9.265, 5.644, 14.785], [7.111, 2.891, 10.487], [10.498, 6.438, 8.967], [6.826, 5.503, 11.692], [8.688, 4.817, 13.549], [3.289, 8.769, 6.877], [4.272, 9.977, 7.395], [6.475, 7.93, 10.745], [0.403, 5.796, 15.15], [7.982, 9.364, 15.69], [1.027, 1.058, 6.257], [5.786, 3.224, 9.529], [3.034, 5.487, 8.443], [4.937, 1.997, 10.239], [7.544, 6.204, 7.165], [8.81, 6.727, 10.843], [8.376, 9.32, 8.406], [6.365, 1.469, 10.899], [7.085, 4.747, 13.11], [3.107, 3.1, 7.552], [0.102, 6.146, 7.387], [7.594, 2.522, 5.993], [7.888, 10.376, 6.126], [5.858, 7.183, 17.141], [9.104, 5.886, 6.858], [1.35, 9.315, 8.588], [1.964, 1.385, 11.933], [9.682, 10.483, 10.441], [0.313, 8.24, 11.244], [2.081, 4.222, 8.087], [1.308, 1.248, 7.863], [0.946, 4.78, 7.08], [2.177, 1.953, 5.479], [1.458, 2.946, 11.962], [8.712, 1.345, 8.186], [4.168, 8.222, 13.495], [7.343, 9.203, 7.126], [6.665, 4.953, 6.585], [3.374, 1.06, 12.576], [1.139, 9.95, 5.999], [4.424, 9.051, 12.089], [3.874, 5.618, 9.837], [8.544, 0.18, 9.31], [5.803, 9.532, 7.518], [6.145, 2.661, 8.056], [0.892, 7.412, 6.738], [7.179, 6.339, 8.744], [6.289, 5.397, 14.526], [1.325, 3.738, 9.45], [10.224, 9.699, 11.775], [2.012, 0.276, 8.974], [4.918, 3.121, 5.741], [3.111, 4.794, 11.034], [10.025, 1.533, 5.897], [1.848, 0.91, 10.394], [9.112, 8.26, 15.731], [5.218, 4.704, 9.571], [3.613, 2.255, 6.252], [4.072, 7.133, 10.191], [5.971, 0.853, 12.356], [1.989, 9.602, 21.672], [8.995, 7.93, 22.803], [0.256, 5.494, 21.194], [10.453, 6.041, 19.186], [9.026, 2.631, 20.626], [10.379, 0.42, 14.547], [9.004, 4.504, 21.7], [1.717, 2.443, 16.513], [5.53, 7.913, 18.943], [7.245, 6.685, 22.93], [5.634, 1.378, 14.894], [7.227, 0.957, 20.324], [5.493, 1.538, 22.377], [0.127, 8.862, 15.443], [1.33, 1.819, 14.688], [2.216, 4.454, 17.441], [9.172, 9.793, 18.302], [5.183, 8.884, 14.567], [3.736, 0.203, 22.209], [7.237, 0.202, 22.221], [5.492, 7.939, 22.796], [0.406, 8.722, 19.521], [3.73, 3.641, 20.178], [1.965, 1.787, 18.574], [3.399, 6.245, 15.612], [3.747, 9.125, 23.512], [9.182, 7.375, 17.143], [8.995, 1.534, 22.393], [0.482, 0.186, 18.551], [8.71, 2.379, 16.701], [1.763, 7.365, 15.326], [3.756, 5.497, 21.193], [3.647, 6.262, 19.112], [1.994, 1.538, 22.375], [9.015, 1.77, 18.72], [1.984, 7.031, 20.996], [6.878, 5.515, 17.184], [3.714, 1.068, 20.387], [7.255, 0.839, 17.183], [5.18, 9.764, 17.5], [2.008, 2.609, 20.59], [5.506, 4.511, 21.69], [1.584, 7.14, 17.309], [0.234, 0.2, 22.22], [5.486, 7.03, 20.99], [3.745, 6.683, 22.933], [3.91, 8.949, 19.496], [0.241, 9.12, 23.521], [3.63, 1.661, 16.531], [3.818, 0.519, 18.349], [7.235, 9.123, 23.521], [10.454, 3.428, 17.041], [2.005, 4.508, 21.691], [0.246, 6.679, 22.939], [7.252, 3.556, 20.212], [7.26, 5.495, 21.192], [0.259, 3.579, 20.186], [7.052, 3.43, 17.112], [2.647, 8.508, 14.023], [5.494, 9.603, 21.66], [6.145, 10.102, 15.785], [7.205, 8.976, 19.282], [0.393, 5.354, 17.364], [9.087, 7.875, 19.104], [5.46, 2.636, 20.616], [1.991, 7.934, 22.801], [8.751, 5.031, 16.221], [7.326, 6.17, 19.108], [0.294, 1.032, 20.419], [8.998, 7.027, 20.995], [8.989, 9.598, 21.675], [2.226, 7.943, 19.084], [8.766, 7.157, 14.598], [4.411, 2.282, 15.289], [5.667, 3.173, 17.723], [5.042, 4.595, 17.6], [4.475, 5.372, 14.52], [5.002, 8.063, 10.912], [4.517, 0.131, 12.311], [9.344, 9.719, 13.111], [4.025, 3.699, 14.753], [7.753, 0.256, 18.746], [2.169, 9.769, 17.951], [8.866, 1.636, 14.892], [0.633, 5.53, 11.334], [6.61, 3.241, 13.131], [4.323, 6.607, 13.21], [3.6, 5.117, 17.939], [5.273, 2.037, 18.659], [6.161, 1.896, 13.531]]}, "structure_after_r2SCAN": {"cell_angstrom": [10.5, 10.5, 29.0], "elements": "Si O Si O O O O Si Si Si O Si Si O O O O O Si O O O Si Si O O Si O O Si Si O Si O O O O O Si O O Si O O O O O Si Si O O O O Si Si O O O O O O Si Si O O O O Si O Si O O O Hf Hf O Hf Hf O Hf Hf O O O O O O O O O Hf Hf Hf O O O O O O O Hf Hf Hf Hf O O O O Hf O O O Hf O O Hf O O O O O Hf O O O O O Hf O O O O Hf O Hf Hf Hf Hf O O O O O Hf O Be Be O Ge Be Be O O Ge O O O O O Be O Be", "tags": "111110010000110110011101010101100001001110000101001011000001110010111011222111211211211111222111121211121212111112122212112122121112111112111221111111111111111111", "positions_angstrom": [[7.194, 6.7, 10.383], [0.72, 0.294, 12.478], [1.555, 4.262, 10.96], [-0.344, 1.037, 16.371], [7.207, 0.303, 10.194], [4.228, 0.771, 6.426], [3.615, 0.023, 8.78], [10.298, 6.748, 10.552], [8.544, 1.323, 6.542], [1.654, 8.799, 7.046], [7.317, 7.693, 6.523], [6.32, 3.353, 6.578], [8.884, 5.782, 14.47], [7.09, 2.879, 10.506], [10.498, 6.438, 8.967], [6.548, 5.675, 11.575], [8.304, 4.826, 13.343], [3.289, 8.769, 6.877], [4.272, 9.977, 7.395], [6.485, 8.095, 10.627], [0.012, 5.918, 14.798], [7.621, 9.517, 15.326], [1.027, 1.058, 6.257], [5.77, 3.186, 9.528], [3.034, 5.487, 8.443], [4.942, 1.927, 10.21], [7.544, 6.204, 7.165], [8.736, 6.667, 10.851], [8.376, 9.32, 8.406], [6.364, 1.447, 10.904], [6.704, 4.849, 12.944], [3.107, 3.1, 7.552], [0.102, 6.146, 7.387], [7.594, 2.522, 5.993], [7.888, 10.376, 6.126], [5.395, 7.33, 16.772], [9.104, 5.886, 6.858], [1.35, 9.315, 8.588], [1.875, 1.394, 11.942], [9.791, 10.525, 10.304], [0.214, 8.225, 11.229], [2.081, 4.222, 8.087], [1.308, 1.248, 7.863], [0.946, 4.78, 7.08], [2.177, 1.953, 5.479], [1.404, 2.959, 11.922], [8.712, 1.345, 8.186], [3.85, 8.288, 13.194], [7.343, 9.203, 7.126], [6.665, 4.953, 6.585], [3.258, 1.09, 12.688], [1.139, 9.95, 5.999], [4.254, 9.143, 11.837], [3.875, 5.614, 9.824], [8.544, 0.18, 9.31], [5.803, 9.532, 7.518], [6.145, 2.661, 8.056], [0.892, 7.412, 6.738], [7.179, 6.339, 8.744], [5.91, 5.482, 14.417], [1.315, 3.748, 9.442], [10.158, 9.717, 11.661], [2.012, 0.276, 8.974], [4.918, 3.121, 5.741], [3.062, 4.854, 11.038], [10.025, 1.533, 5.897], [1.902, 0.896, 10.413], [8.744, 8.403, 15.356], [5.167, 4.642, 9.567], [3.613, 2.255, 6.252], [4.143, 7.13, 10.099], [5.888, 0.864, 12.353], [1.49, 9.704, 21.308], [8.496, 8.033, 22.438], [-0.243, 5.596, 20.83], [9.976, 6.166, 18.841], [8.532, 2.748, 20.284], [9.926, 0.606, 14.281], [8.506, 4.607, 21.336], [1.239, 2.639, 16.229], [5.045, 8.013, 18.582], [6.747, 6.788, 22.566], [5.226, 1.537, 14.735], [6.692, 1.062, 19.974], [4.995, 1.641, 22.012], [-0.232, 8.985, 15.101], [0.797, 2.07, 14.41], [1.718, 4.592, 17.05], [8.684, 9.894, 17.982], [4.774, 9.007, 14.311], [3.238, 0.305, 21.845], [6.739, 0.305, 21.857], [4.994, 8.041, 22.432], [-0.082, 8.833, 19.179], [3.23, 3.743, 19.835], [1.468, 1.908, 18.242], [2.984, 6.328, 15.367], [3.249, 9.227, 23.148], [8.825, 7.543, 16.779], [8.497, 1.637, 22.028], [-0.008, 0.287, 18.213], [8.245, 2.471, 16.393], [1.367, 7.481, 14.987], [3.257, 5.6, 20.828], [3.174, 6.371, 18.714], [1.496, 1.641, 22.01], [8.537, 1.854, 18.418], [1.486, 7.134, 20.632], [6.388, 5.642, 16.732], [3.233, 1.166, 20.019], [6.809, 0.948, 16.874], [4.732, 9.893, 17.172], [1.512, 2.712, 20.235], [5.007, 4.614, 21.325], [1.138, 7.258, 16.965], [-0.264, 0.303, 21.855], [4.988, 7.133, 20.626], [3.247, 6.786, 22.569], [3.426, 9.052, 19.146], [-0.258, 9.223, 23.157], [3.079, 1.716, 16.16], [3.334, 0.633, 17.969], [6.736, 9.226, 23.157], [9.942, 3.563, 16.783], [1.506, 4.611, 21.327], [-0.253, 6.782, 22.575], [6.755, 3.662, 19.865], [6.762, 5.597, 20.828], [-0.237, 3.688, 19.837], [6.64, 3.575, 16.833], [2.303, 8.517, 13.641], [4.996, 9.706, 21.296], [5.754, 10.225, 15.487], [6.713, 9.091, 18.956], [-0.124, 5.507, 17.01], [8.592, 7.978, 18.744], [4.958, 2.734, 20.242], [1.493, 8.036, 22.437], [8.353, 5.249, 15.929], [6.843, 6.301, 18.732], [-0.187, 1.14, 20.073], [8.5, 7.13, 20.63], [8.49, 9.7, 21.311], [1.74, 8.059, 18.733], [8.385, 7.288, 14.226], [3.879, 2.331, 14.91], [5.204, 3.317, 17.338], [4.554, 4.721, 17.149], [4.059, 5.441, 14.278], [4.995, 8.176, 10.737], [4.403, 0.188, 12.246], [9.072, 9.851, 12.831], [3.542, 3.792, 14.441], [7.268, 0.348, 18.434], [1.681, 9.89, 17.606], [8.351, 1.788, 14.553], [0.565, 5.523, 11.342], [6.08, 3.408, 12.939], [4.068, 6.677, 12.982], [3.115, 5.322, 17.427], [4.771, 2.189, 18.27], [5.867, 2.031, 13.425]]}, "run_times": ["melt and quench of 2 cells with the learned potential PET-MAD, 64 runs (162 atoms): 2,275 to 5,627 s each on 4 vCPUs (AMD EPYC, Intel Xeon).", "r²SCAN relaxation, 128 runs (162 atoms): 109 to 960 s each on 16 vCPUs (AMD EPYC, Intel Xeon).", "HSE06 single point, 4 runs (162 atoms): 334 to 816 s each on 16 vCPUs (AMD EPYC, Intel Xeon)."]}